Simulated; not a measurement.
{"formula": "Ca2CuP", "space_group": "P2_1/m", "property": "refractive index and optical absorption", "method": {"name": "r²SCAN by independent particles, moved to HSE06's gap, without excitons, local fields, phonons or spin–orbit coupling", "program": "dft", "known_error": "In our tests on 54 crystals with direct gaps over 1.2 eV, it missed the refractive index measured below the gap by 3% on average, while Abbe numbers were about a quarter too high, and absorption near the edge was often only half the measured."}, "notes": ["The onsets share the error of HSE06's gap. In our tests on 80 compounds of Cu or Ag, HSE06 missed the measured gap by 0.35 eV on average, and was usually too narrow.", "Coordinates of k are in the reciprocal axes of the conventional cell."], "caution": "The crystal's structure or ground state is in some doubt; see the notes after the results.", "values": {"refractive_index_at_long_wavelengths": 3.96, "electronic_permittivity": 15.7, "refractive_index_at_589_nm": 3.32, "refractive_index_at_589_nm_by_polarisation": {"nearly perpendicular to the bc plane": 2.39, "along b": 4.18, "at 3° from c": 3.41}, "birefringence_at_long_wavelengths": 0.494, "birefringence_at_589_nm": 1.79, "abbe_number": null, "onset_of_direct_absorption_at_1_per_μm_eV": 0.63, "onset_above_band_gap_eV": 0.43, "onset_of_direct_absorption_at_10_per_μm_eV": 1.35, "direct_absorption_at_589_nm_per_μm": 43, "efficiency_of_an_ideal_solar_cell_0.5_μm_thick_by_direct_absorption_percent": 1.1}, "structure": {"cell": {"a": 5.857, "b": 4.078, "c": 7.903, "beta": 109.89}, "sites": [["Ca", "2e", 0.2106, 0.25, 0.4188], ["Ca", "2e", 0.2224, 0.25, 0.9382], ["Cu", "2e", 0.6178, 0.25, 0.7753], ["P", "2e", 0.6465, 0.25, 0.2892]], "relaxed_in": "r²SCAN", "starting_structure": "a calculated one from the Alexandria database"}, "ground_state": {"method": "r²SCAN", "program": "dft", "energy_above_hull_meV_per_atom": 106, "magnetic_order": "none"}, "notes_on_the_results": {"notes": ["Every transition is moved up by 0.15 eV, which makes the least direct gap 0.63 eV, as in HSE06. The band gap in HSE06 is 0.19 eV, and without phonons nothing is absorbed between the two.", "The transition across r²SCAN's least direct gap, at a point near k = (0.31, 0.02, 0.31), is weak: its Kane energy 2|p|²/m is 0.68 eV, as a mean over polarisations. The first transition at that point whose mean Kane energy is 1 eV or more lies 1.67 eV higher.", "Some polarisation reaches 1 per μm at 0.63 eV, and at 0.93 eV all of them do, a spread of 0.31 eV. The first polarisation lies nearly perpendicular to the ab plane and the last along b, 90° apart.", "Up to 8 eV, the mean ε₂, smoothed by 0.1 eV, has peaks of 6.8 at 0.8 eV, 15 at 1.7 eV and 14 at 2.7 eV.", "Light of 589 nm lies above the direct gap, so the index there is the real part of a complex one, which we haven't tested and which can change fast with the wavelength. The mean index doesn't rise from 656 nm to 486, where it is 3.52 and 3.25, so it has no Abbe number.", "Sunlight (AM1.5G) offers 69.0 mA/cm² above the band gap of 0.19 eV, of which a film 500 nm thick on a mirror, with no reflection at its front, absorbs 61.3 by direct transitions. With only the radiative loss of a perfect absorber with that gap, a film's efficiency would be 1.1%.", "The remaining notes are on the crystal's structure and ground state.", "In r²SCAN, a gap as narrow as this crystal's is often half the real one, or less."]}, "run_times": {"this_property": ["HSE06 single point with band energies, 4 runs (8 atoms, 96 k-points): from 18 s (bands at 8 k-points) to 38 s (bands at 14 k-points) on 16 vCPUs (Intel Xeon), summing to 1.9 min.", "r²SCAN single point with independent-particle optics (8 atoms, 200 k-points, 100-point k-mesh for the optics, 98 bands, k·p interpolation between the k-points): 79 s on 4 vCPUs (Intel Xeon).", "r²SCAN single point with independent-particle optics (8 atoms, 200 k-points, 1 k-point for the optics, 31 empty bands): 48 s on 4 vCPUs (Intel Xeon).", "Together these used 39 vCPU-minutes."]}}